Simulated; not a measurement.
{"formula": "Cs3Bi2P3S12", "space_group": "P2_1/c", "property": "spin–orbit splittings at the band edges", "method": {"name": "r²SCAN with spin–orbit coupling", "program": "dft", "known_error": "In our tests on 11 semiconductors with no atom heavier than tellurium, r²SCAN's split-off energies were typically 5% under the measured ones (in Carrier and Wei, arXiv:cond-mat/0403409), while its gaps are usually too narrow, and its spin splittings have had only one test against measurement (Sakano et al., arXiv:1205.3005)."}, "notes": ["The bands, and so the gap, were made self-consistent with spin–orbit coupling, with no atom moved.", "The crystal has an inversion, which with time reversal keeps every level twofold, so no band's spins are split.", "Coordinates of k are in the reciprocal axes of the conventional cell.", "The remaining notes are on the crystal's structure and ground state.", "Without spin–orbit coupling, the gap in r²SCAN+rVV10 of a compound of Pb, Bi or Po can be far wider than the real one, as it is in PbTe and Bi₂Te₃.", "With spin–orbit coupling a gap in r²SCAN+rVV10 is usually too narrow, so it needn't be nearer the real one than the gap without."], "caution": "The crystal's structure or ground state is in some doubt; see the notes after the results.", "structure": {"cell": {"a": 17.996, "b": 6.786, "c": 18.664, "beta": 97.58}, "sites": [["Cs", "4e", 0.1036, 0.2356, 0.4909], ["Cs", "4e", 0.2349, 0.7155, 0.6325], ["Cs", "4e", 0.376, 0.2505, 0.3103], ["Bi", "4e", 0.07, 0.7006, 0.292], ["Bi", "4e", 0.4018, 0.6861, 0.5083], ["P", "4e", 0.1209, 0.2087, 0.6977], ["P", "4e", 0.2211, 0.7439, 0.9212], ["P", "4e", 0.4625, 0.2561, 0.1075], ["S", "4e", 0.0565, 0.5238, 0.1523], ["S", "4e", 0.0646, 0.0343, 0.1657], ["S", "4e", 0.1101, 0.7384, 0.4398], ["S", "4e", 0.1168, 0.1734, 0.8078], ["S", "4e", 0.2229, 0.2133, 0.6685], ["S", "4e", 0.2181, 0.687, 0.8128], ["S", "4e", 0.2709, 0.0073, 0.9522], ["S", "4e", 0.2779, 0.5285, 0.9791], ["S", "4e", 0.4194, 0.0112, 0.1496], ["S", "4e", 0.4239, -0.0115, 0.6413], ["S", "4e", 0.4217, 0.7487, 0.3684], ["S", "4e", 0.441, 0.2276, 0.9948]], "relaxed_in": "r²SCAN+rVV10", "starting_structure": "a calculated one from the Materials Project"}, "values": {"r²SCAN_gap_without_the_coupling_eV": 2.22, "r²SCAN_gap_with_the_coupling_eV": 1.79, "valence_top_at": "near k = (0.33, 0, −0.33)", "conduction_bottom_at": "near k = (0.46, 0.48, 0)", "valence_spin_splitting_meV": 0, "valence_spin_splitting_coefficient_α_eV_Å": 0, "conduction_spin_splitting_meV": 0, "conduction_spin_splitting_coefficient_α_eV_Å": 0}, "ground_state": {"method": "r²SCAN+rVV10", "program": "dft", "energy_above_hull_meV_per_atom": 0, "magnetic_order": "none"}, "notes_on_the_results": {"notes": ["Without the coupling, neither edge is a threefold level that lies clear of the other bands, so no split-off energy is given.", "The remaining notes are on the crystal's structure and ground state.", "The ground state's band edges weren't searched for again with spin–orbit coupling, so its gap with that may be too wide."]}, "run_times": {"this_property": ["r²SCAN single point, 2 runs (80 atoms): 21 s (4 k-points) and 34 s (20 k-points) on 16 vCPUs (Intel Xeon).", "r²SCAN single point with band energies, 4 runs (80 atoms, 4 k-points): from 63 s (bands at 12 k-points) to 2.9 min (bands at 49 k-points) on 16 vCPUs (Intel Xeon), summing to 7.2 min.", "r²SCAN+SOC single point with band energies (80 atoms, 4 k-points, with a search for the band edges over many further k-points): 5.2 min on 16 vCPUs (Intel Xeon).", "Together these used 3.6 vCPU-hours."]}}